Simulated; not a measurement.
{"formula": "Sc5Cu4Zn", "space_group": "P4/mmm", "property": "electric field gradients and quadrupole couplings", "method": {"name": "r²SCAN", "program": "dft", "known_error": "In our tests on 74 crystals, 83 quadrupole couplings of various elements lay typically 10% from the measured ones, and within 25% four times in five, though small ones can be far off."}, "notes": ["The gradients are for atoms at rest. Vzz is the tensor's principal value of largest size. A coupling is the size of eQVzz/h, for the isotope's tabulated quadrupole moment Q (Stone, IAEA, INDC(NDS)-0833, 2021). A site's number counts its element's sites in the structure's order."], "caution": "Some of these results are doubtful; see the notes after them.", "structure": {"cell": {"a": 3.253, "c": 16.305}, "sites": [["Sc", "1a", 0, 0, 0], ["Sc", "2g", 0, 0, 0.1974], ["Sc", "2g", 0, 0, 0.3943], ["Cu", "2h", 0.5, 0.5, 0.0984], ["Cu", "2h", 0.5, 0.5, 0.2974], ["Zn", "1d", 0.5, 0.5, 0.5]], "relaxed_in": "r²SCAN", "starting_structure": "a calculated one from the Alexandria database"}, "values": {"sites": {"Sc1": {"Vzz_1e21_V_per_m2": -0.05, "asymmetry": 0.0, "isotope": "45Sc", "quadrupole_coupling_size_MHz": 0.28, "highest_NQR_line_MHz": 0.06}, "Sc2": {"Vzz_1e21_V_per_m2": -0.13, "asymmetry": 0.0, "isotope": "45Sc", "quadrupole_coupling_size_MHz": 0.704, "highest_NQR_line_MHz": 0.151}, "Sc3": {"Vzz_1e21_V_per_m2": 0.12, "asymmetry": 0.0, "isotope": "45Sc", "quadrupole_coupling_size_MHz": 0.66, "highest_NQR_line_MHz": 0.141}, "Cu1": {"Vzz_1e21_V_per_m2": 0.25, "asymmetry": 0.0, "Vzz_axis": "along c", "isotope": "63Cu", "quadrupole_coupling_size_MHz": 1.31, "highest_NQR_line_MHz": 0.654}, "Cu2": {"Vzz_1e21_V_per_m2": -0.04, "asymmetry": 0.0, "Vzz_axis": "along c", "isotope": "63Cu", "quadrupole_coupling_size_MHz": 0.223, "highest_NQR_line_MHz": 0.112}, "Zn": {"Vzz_1e21_V_per_m2": -0.72, "asymmetry": 0.0, "isotope": "67Zn", "quadrupole_coupling_size_MHz": 2.14, "highest_NQR_line_MHz": 0.641}}}, "ground_state": {"method": "r²SCAN", "program": "dft", "energy_above_hull_meV_per_atom": 1, "magnetic_order": "none"}, "notes_on_the_results": {"notes": ["At Cu1, a coarser mesh of k-points changes the gradient by 12%.", "At Cu2, a coarser mesh of k-points changes the gradient by 59%.", "By Löwdin's projections, Cu1's d orbitals hold 9.69 electrons, and dxy + dx²−y² − (dxz + dyz)/2 − dz² is 0.00, with z along the axis of Vzz; Cu2's d orbitals hold 9.68 electrons, and dxy + dx²−y² − (dxz + dyz)/2 − dz² is 0.00, with z along the axis of Vzz. These counts move charge from anions to cations, so they compare only between sites with like neighbours, and to about 0.03 electron. A positive imbalance makes Vzz more positive, but uneven p orbitals, which aren't counted, often outweigh it.", "At Sc1, Sc2, Sc3 and Zn, a coarser mesh of k-points may change the gradient by up to a quarter, or by 0.04 × 10²¹ V/m² where it is small."]}, "run_times": {"this_property": ["r²SCAN single point with electric field gradients, 2 runs (10 atoms): 14 s (1,176 k-points) and 23 s (2,352 k-points) on 16 vCPUs (AMD EPYC).", "r²SCAN single point (10 atoms, 484 k-points): 34 s on 4 vCPUs (AMD EPYC).", "Together these used 12 vCPU-minutes."]}}